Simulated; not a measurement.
{"formula": "MgF2", "space_group": "P4_2/mnm", "property": "point defect", "of": {"defect": "interstitial H"}, "method": {"name": "r²SCAN supercell at one k-point, searched from several starting structures in PBEsol, corrected for its size, and set against HSE06's band edges, with the energies of the states that are stable or nearly so from a larger supercell of 192 atoms", "program": "VASP 6.6.1, with our DFT code for the band edges and the permittivity, and pydefect 0.10.1 for the correction", "known_error": "Hydrogen's levels were 0.07 eV from measured ones on average in eight semiconductors, though in wide gaps it came out deep where a shallow state is also seen; formation energies were 0.5 eV off for Schottky and Frenkel pairs, nearly all in halides, and a like calculation of neutral oxygen vacancies was 0.8 eV off; those tests had no larger supercell."}, "notes": ["Charges from +1 to −1 were calculated, in a supercell of 78 atoms whose images lie 9.7 Å apart. There, at one mean-value k-point, away from Γ, VASP relaxed eleven defect structures with PBEsol, and then, with r²SCAN, the best at each charge that the defect held. A relaxation stops, often at its first step in the second functional, once it is predicted to gain under 4 meV more in the first or 8 meV in the second, and that gain is counted. One that runs out of steps may have up to 50 meV left. The size correction (after Kumagai and Oba) uses a static permittivity of 4.6 to 5.4 by axis.", "The remaining notes are on the crystal's structure and ground state.", "The gap of a halide in r²SCAN is typically 25 to 35% too narrow, by our tests."], "caution": "Some of these results are doubtful; see the notes after them.", "structure": {"cell": {"a": 4.622, "c": 3.046}, "sites": [["Mg", "2a", 0, 0, 0], ["F", "4f", 0.3029, 0.3029, 0]], "relaxed_in": "r²SCAN", "starting_structure": "a measured one from the Crystallography Open Database"}, "values": {"host_band_gap_eV": 9.47, "stable_charges": [1, -1], "further_charges_may_be_stable": true, "transition_levels": [{"charges": "+1/-1", "above_valence_band_eV": 6.67, "below_conduction_band_eV": 2.81}], "formation_energy_with_fermi_level_at_valence_band_top_eV": {"+1": -2.85, "0": 3.84, "-1": 10.49}, "formation_energy_with_fermi_level_in_mid_gap_eV": 1.89, "growth_for_these_energies": {"favours_the_defect": "most", "chemical_potentials_from_elements_at_0_K_eV": {"H": -0.71}, "in_equilibrium_with": ["H₂ gas at 1000 K and 1 bar"]}, "capture_of_a_carrier": {"charge_before": -1, "captures": "hole", "zero_phonon_line_eV": 6.64, "relaxation_energy_eV": 2.98, "mean_phonon_energy_meV": 49, "huang_rhys_factor": 60.8, "classical_barrier_to_nonradiative_capture_eV": 1.13, "emission_peak_if_radiative_eV": 3.67, "emission_width_at_300_K_eV": 1.05}}, "ground_state": {"method": "r²SCAN", "program": "our DFT code", "energy_above_hull_meV_per_atom": 0, "magnetic_order": "none"}, "notes_on_the_results": {"notes": ["Aligned by the mean electrostatic potential, HSE06's valence-band top lies 1.12 eV below r²SCAN's, and its conduction-band bottom 0.31 eV above r²SCAN's, whose gap is 8.04 eV with the supercell's settings. Unless it is said below, a deep level stays put while those edges move, so its depth changes by that edge's shift.", "With r²SCAN, VASP also relaxed the states that are stable or nearly so in a larger supercell, of 192 atoms whose images lie 13.1 Å apart, and corrected them likewise. That changed their energies by −0.03 eV at +1, −0.01 eV at 0 and −0.01 eV at −1. The results include those changes, while the structures, the relaxation that follows a capture and any other state's energy are the first cell's. Counting from the valence-band top, the first cell alone gave (+1/−1) at 6.66 eV.", "The level (+1/−1) takes more than one electron at once, but there the charge 0 lies 0.02 eV higher, so near that a negative U isn't shown.", "At a charge of +1, it has 2 F at 1.13 to 1.21 Å. At a charge of −1, it has 3 Mg at 2.00 to 2.24 Å and 4 F at 2.12 to 2.39 Å, and one F atom has moved 0.8 Å away from it.", "At a charge of −1 the defect can capture a hole from the valence-band top, which frees 6.64 eV. The atoms then move, by 4.1 amu^½ Å in mass-weighted distance, and give 2.98 eV to phonons, so the emission peaks at 3.67 eV. Of that relaxation, 0.67 eV is the correction for the cell's size, mostly for the ions' polarisation beyond it. The motion and its forces are only those within the cell. By the forces that set off that motion, the phonons' mean energy is 49 meV, and so the Huang–Rhys factor is 61. That makes the band 0.90 eV wide at half its height in the cold, and 1.05 eV at 300 K. The two states' parabolas cross 1.1 eV up, which is the classical barrier to capture without light. Any error in HSE06's gap passes into these energies. This capture is at the level (0/−1), 6.64 eV above the valence-band top and 2.83 eV below the conduction-band bottom. That isn't among the levels above, since the state at a charge of 0 misses being stable by 0.02 eV where it comes nearest. In that state, with one unpaired electron and 65% of the atoms' spin on one H, it has 6 F at 1.93 to 2.31 Å and 2 Mg at 2.34 Å. Stiff modes rule the phonons' mean energy, so the Huang–Rhys factor is a lower bound. The hole is taken from its band's edge, though by this method it first traps itself in this crystal, by 1.42 eV, which would lower the zero-phonon line by as much. In our tests in GaN, this method's emission peaks were 0.15 to 0.9 eV too low.", "H₂ is taken as no richer than at 1000 K and 1 bar, and all else is at 0 K. Steam and hydrogen's other gaseous compounds are counted only as solids at 0 K, so in a crystal that hydrogen reduces easily the true formation energy is higher. With the Fermi level less than 2.85 eV above the valence-band top its energy is below zero, so it would form until it had pushed the Fermi level back.", "Only the nearest neighbours are listed, so longer bonds may be left out. HSE06 often makes so wide a gap too narrow, by a few tenths of an eV or, in the widest, by over 2 eV, so levels may lie further from one edge or both than is given, and one just inside the true gap may be missed. The edges' error also passes into the formation energies of charged states, and of those with a shallow or localised carrier."]}, "run_times": {"this_property": ["Our DFT code, r²SCAN single point (6 atoms, 128 k-points): 5 s on 4 vCPUs (Intel Xeon).", "Our DFT code, HSE06 single point with band energies (6 atoms, 108 k-points, bands at 3 k-points): 8 s on 16 vCPUs (Intel Xeon).", "Our DFT code, r²SCAN single point with band energies (6 atoms, 490 k-points, bands at 4 k-points): 4 s on 4 vCPUs (AMD EPYC 9R45).", "Our DFT code, r²SCAN DFPT Γ-point phonons, permittivity and Born charges with their ground state (6 atoms, 128 k-points, 128-point k-mesh for the density and further k-points of its own for the field's response): 30 s on 4 vCPUs (Intel Xeon).", "pydefect, finite-size charge corrections, 14 runs: 2 to 4 s each on 4 vCPUs (AMD EPYC), summing to 39 s.", "Its runs, timed or not, include those on the perfect crystal, and any on an element, but not those behind its hull of competing phases."]}}